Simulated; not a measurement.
{"material": "amorphous La₁O₀.₉₁N₀.₃₉ on InGaAs₂", "family": "amorphous insulators on silicon, germanium and other cubic channels", "design": {"channel": "InGaAs2", "host": "La", "guest": null, "share": 0.4, "nitrogen": 0.3}, "what": "one periodic stack of amorphous La₁O₀.₉₁N₀.₃₉ and InGaAs₂(001), with two interfaces", "formula": "Ga24In24La55As40N25O57", "method": "A stack is periodic, with two abrupt interfaces on InGaAs₂(001), and has no native oxide, interlayer, hydrogen or fixed charge. Both of the channel's faces end in Ga and In. The insulator has just enough extra anions to take the electrons of the faces' cut bonds. The channel is an unstrained, ordered cell of eight atoms, and not a random alloy. The insulator was melted and quenched between the faces by the learned potential PET-MAD, with every mass set to 25 u, under restraints that keep the channel whole, its back bonds free of anions, the anions apart and the film unpolarised. Then r²SCAN relaxed it for up to about eight steps at one k-point, with the channel's inner planes held, and lined up the two sides by the potentials at their atoms. The insulator's edges are medians over 6 cells of the glass alone, which PET-MAD quenched and r²SCAN relaxed. They are from PBE0 with 1/ε∞ of exact exchange, in one snapshot of PET-MAD's zero-point and 300 K vibrations. The channel's edges are HSE06's at r²SCAN's lattice, with the valence edge raised as spin–orbit coupling raises r²SCAN's. The code is our DFT code, but for the channel's lattice and spin–orbit shift and the glass's ε∞, which are VASP's.", "check_against_measurements": {"summary": "This method failed its check, against internal photoemission from one group on 12 channels and photoemission from seven groups on silicon. Between channels, a change in the insulator's conduction edge over the channel's valence edge was 0.68 eV off (root mean square), where 0.5 was allowed and predicting no change gives 0.70. A change of insulator was 0.69 eV off for electrons, against 0.64, and 0.87 for holes, against 0.92. Without silica, both were about twice as far off as predicting no change. Against internal photoemission, the conduction edges of insulators other than silica lay 0.5 eV too low on silicon, on average, and 0.5 eV too high on germanium. Barriers for holes were 0.7 eV too high on average, and Al₂O₃'s and HfO₂'s on silicon 0.9 to 2.3 eV too high. Nine of the alloy channels weren't compared, SiGe among them. The channel's gap, which the barrier for electrons subtracts, is unchecked, as are the density, the permittivity and the bonds.", "properties": {}}, "caveats": ["The potential feels no long-range field, and it sets where the ions near the interface end up, and so the interface's dipole. Melting eight pairs again in r²SCAN moved their mean barriers by up to 0.7 eV, and the standard errors leave that out.", "A stack has a gap if r²SCAN gives it over 0.3 eV at its one k-point. The others are averaged in, and the mean is unsound if they are the majority.", "By our own rule, a cell is partly crystallised if its cations' strongest Bragg peak is over half a perfect crystal's. Glassy ones have 0.15 to 0.4 of it, and some lie between.", "The hybrid's gaps of these glasses can miss those of real films by about 2 eV either way. Silica's is 9.9 eV against a measured 8.9 (Afanas'ev and Stesmans, 2000)."], "this_stack": {"electron_barrier_ev": 1.896, "hole_barrier_ev": 0.381, "r2scan_gap_at_one_k_point_ev": 1.217}, "mean_of_all_stacks": {"electron_barrier_ev": 1.502, "hole_barrier_ev": 0.777, "percent_with_a_gap": 100.0}, "partly_crystallised": false, "strongest_bragg_peak_of_the_cations": 0.407, "mean_atom_of_the_channel_faces": {"bonds_to_insulator_anions": 1.812, "bonds_to_insulator_cations": 0.0, "bonds_along_the_face": 0.0, "share_with_under_four_bonds": 0.25}, "largest_force_left_ev_angstrom": 0.371, "quench_ps": 14.1, "structure_from_learned_potential": {"lattice_angstrom": [[11.782, 0.0, 0.0], [0.0, 11.782, 0.0], [0.0, 0.0, 35.225]], "sites_fractional": [["Ga", 0.0161, 0.9976, 0.4213], ["In", 0.227, 0.2061, 0.4237], ["Ga", 0.0003, 0.4827, 0.4163], ["In", 0.2471, 0.7552, 0.43], ["Ga", 0.4919, 0.9712, 0.4207], ["In", 0.8163, 0.2699, 0.4259], ["Ga", 0.5189, 0.5186, 0.4095], ["In", 0.805, 0.8083, 0.4219], ["As", 0.1236, 0.3604, 0.3774], ["As", 0.3897, 0.1194, 0.3791], ["As", 0.1205, 0.8656, 0.3791], ["As", 0.3752, 0.6321, 0.3777], ["As", 0.6293, 0.366, 0.3805], ["As", 0.899, 0.1265, 0.3771], ["As", 0.6278, 0.8718, 0.3786], ["As", 0.8891, 0.6331, 0.3809], ["Ga", 0.003, 0.2494, 0.3336], ["In", 0.2514, 0.9985, 0.3358], ["Ga", 0.0016, 0.7501, 0.335], ["In", 0.2483, 0.4971, 0.3347], ["Ga", 0.5005, 0.2487, 0.3353], ["In", 0.7528, 0.0069, 0.3356], ["Ga", 0.5035, 0.7524, 0.335], ["In", 0.7529, 0.5041, 0.336], ["As", 0.1151, 0.125, 0.2927], ["As", 0.385, 0.375, 0.2927], ["As", 0.1151, 0.625, 0.2927], ["As", 0.385, 0.875, 0.2927], ["As", 0.6151, 0.125, 0.2927], ["As", 0.885, 0.375, 0.2927], ["As", 0.6151, 0.625, 0.2927], ["As", 0.885, 0.875, 0.2927], ["Ga", 0.0, 0.0, 0.2508], ["In", 0.25, 0.25, 0.2508], ["Ga", 0.0, 0.5, 0.2508], ["In", 0.25, 0.75, 0.2508], ["Ga", 0.5, 0.0, 0.2508], ["In", 0.75, 0.25, 0.2508], ["Ga", 0.5, 0.5, 0.2508], ["In", 0.75, 0.75, 0.2508], ["As", 0.1151, 0.375, 0.209], ["As", 0.385, 0.125, 0.209], ["As", 0.1151, 0.875, 0.209], ["As", 0.385, 0.625, 0.209], ["As", 0.6151, 0.375, 0.209], ["As", 0.885, 0.125, 0.209], ["As", 0.6151, 0.875, 0.209], ["As", 0.885, 0.625, 0.209], ["Ga", 0.0, 0.25, 0.1672], ["In", 0.25, 0.0, 0.1672], ["Ga", 0.0, 0.75, 0.1672], ["In", 0.25, 0.5, 0.1672], ["Ga", 0.5, 0.25, 0.1672], ["In", 0.75, 0.0, 0.1672], ["Ga", 0.5, 0.75, 0.1672], ["In", 0.75, 0.5, 0.1672], ["As", 0.1151, 0.125, 0.1254], ["As", 0.385, 0.375, 0.1254], ["As", 0.1151, 0.625, 0.1254], ["As", 0.385, 0.875, 0.1254], ["As", 0.6151, 0.125, 0.1254], ["As", 0.885, 0.375, 0.1254], ["As", 0.6151, 0.625, 0.1254], ["As", 0.885, 0.875, 0.1254], ["Ga", 0.9878, 0.009, 0.0818], ["In", 0.2422, 0.2548, 0.0843], ["Ga", 0.9971, 0.5075, 0.0839], ["In", 0.2451, 0.7531, 0.0824], ["Ga", 0.4986, 0.0014, 0.0857], ["In", 0.7575, 0.2457, 0.0826], ["Ga", 0.5023, 0.5032, 0.0845], ["In", 0.7441, 0.7554, 0.0831], ["As", 0.1178, 0.3922, 0.0408], ["As", 0.3889, 0.1352, 0.046], ["As", 0.1181, 0.8933, 0.0384], ["As", 0.386, 0.6259, 0.0422], ["As", 0.6274, 0.3876, 0.0438], ["As", 0.8888, 0.1332, 0.0337], ["As", 0.6061, 0.8821, 0.0391], ["As", 0.8768, 0.6277, 0.0388], ["Ga", 0.0097, 0.335, 0.9858], ["In", 0.2816, 0.0085, 0.9991], ["Ga", 0.9729, 0.7829, 0.0065], ["In", 0.2844, 0.476, 0.9991], ["Ga", 0.5106, 0.2613, 0.0058], ["In", 0.6912, 0.063, 0.0067], ["Ga", 0.4646, 0.7729, 0.0009], ["In", 0.7686, 0.4757, 0.9936], ["La", 0.7293, 0.7437, 0.9434], ["La", 0.5634, 0.4636, 0.5589], ["O", 0.2697, 0.5659, 0.9479], ["O", 0.782, 0.4313, 0.7066], ["O", 0.2079, 0.7031, 0.6926], ["La", 0.802, 0.5257, 0.7723], ["La", 0.1646, 0.6191, 0.7507], ["La", 0.3367, 0.5325, 0.6596], ["O", 0.8226, 0.2979, 0.7807], ["La", 0.7727, 0.2312, 0.9268], ["La", 0.492, 0.5441, 0.9295], ["N", 0.9197, 0.5089, 0.8287], ["La", 0.5075, 0.7541, 0.4869], ["La", 0.8427, 0.5973, 0.5818], ["N", 0.7964, 0.091, 0.6704], ["O", 0.1425, 0.4988, 0.645], ["N", 0.3264, 0.3359, 0.6964], ["O", 0.539, 0.2692, 0.527], ["O", 0.1627, 0.0277, 0.7243], ["La", 0.5405, 0.7267, 0.7431], ["N", 0.8091, 0.2853, 0.8641], ["O", 0.4691, 0.6432, 0.5434], ["La", 0.4567, 0.4868, 0.8283], ["La", 0.3327, 0.2742, 0.5341], ["La", 0.6274, 0.9789, 0.6707], ["O", 0.1091, 0.5403, 0.4507], ["O", 0.5641, 0.8692, 0.5407], ["N", 0.4344, 0.2616, 0.7944], ["La", 0.666, 0.2441, 0.8189], ["N", 0.5356, 0.0267, 0.469], ["La", 0.7782, 0.9089, 0.7732], ["La", 0.6441, 0.7641, 0.8453], ["N", 0.0816, 0.9691, 0.5315], ["La", 0.9859, 0.112, 0.5014], ["La", 0.8778, 0.7624, 0.6942], ["N", 0.8953, 0.415, 0.451], ["O", 0.6893, 0.8616, 0.6221], ["O", 0.0035, 0.8621, 0.6488], ["O", 0.6442, 0.5962, 0.6043], ["La", 0.9839, 0.6913, 0.8405], ["O", 0.2928, 0.0789, 0.9453], ["La", 0.5398, 0.064, 0.5594], ["N", 0.5614, 0.6037, 0.8716], ["O", 0.5293, 0.0864, 0.6228], ["N", 0.9088, 0.9236, 0.456], ["N", 0.7528, 0.4941, 0.5277], ["La", 0.54, 0.7583, 0.5944], ["La", 0.7712, 0.2288, 0.7209], ["O", 0.9214, 0.3764, 0.6254], ["O", 0.5857, 0.2837, 0.6935], ["La", 0.0902, 0.3778, 0.5951], ["O", 0.6634, 0.8935, 0.9038], ["La", 0.2014, 0.7746, 0.9248], ["O", 0.7032, 0.7558, 0.47], ["La", 0.4459, 0.2523, 0.9198], ["O", 0.1088, 0.4354, 0.7426], ["La", 0.2673, 0.636, 0.547], ["O", 0.6457, 0.4389, 0.813], ["O", 0.9534, 0.6233, 0.7326], ["La", 0.7205, 0.9799, 0.4911], ["O", 0.988, 0.2432, 0.7027], ["O", 0.1304, 0.6464, 0.8828], ["O", 0.6969, 0.5514, 0.9451], ["O", 0.9186, 0.0971, 0.921], ["O", 0.0932, 0.9237, 0.9012], ["La", 0.1655, 0.2545, 0.7327], ["O", 0.9204, 0.6254, 0.6473], ["O", 0.2708, 0.0469, 0.6475], ["O", 0.534, 0.7286, 0.9568], ["O", 0.5148, 0.8594, 0.8009], ["La", 0.2938, 0.1752, 0.8309], ["O", 0.1366, 0.7693, 0.7968], ["N", 0.2375, 0.7522, 0.4915], ["O", 0.3886, 0.865, 0.4409], ["La", 0.9732, 0.4548, 0.6869], ["O", 0.3521, 0.8211, 0.8883], ["La", 0.9982, 0.0479, 0.6798], ["O", 0.9389, 0.9237, 0.7364], ["La", 0.2991, 0.4747, 0.4587], ["O", 0.4395, 0.1045, 0.8773], ["La", 0.2795, 0.9036, 0.6897], ["O", 0.3593, 0.4174, 0.8861], ["La", 0.3274, 0.7912, 0.8215], ["La", 0.6425, 0.4491, 0.6555], ["La", 0.766, 0.2826, 0.5289], ["La", 0.4727, 0.0277, 0.7696], ["O", 0.125, 0.3124, 0.9512], ["La", 0.1808, 0.0551, 0.5894], ["La", 0.09, 0.9706, 0.7826], ["O", 0.4144, 0.3635, 0.9779], ["La", 0.0162, 0.8004, 0.5064], ["La", 0.8212, 0.205, 0.6157], ["N", 0.7167, 0.7093, 0.7855], ["O", 0.8197, 0.7075, 0.883], ["La", 0.9703, 0.3097, 0.8251], ["O", 0.702, 0.8347, 0.7135], ["N", 0.2349, 0.4535, 0.5215], ["N", 0.5892, 0.1621, 0.9699], ["N", 0.7675, 0.0803, 0.5521], ["La", 0.536, 0.2196, 0.4577], ["O", 0.9843, 0.2907, 0.5358], ["O", 0.6835, 0.3432, 0.5974], ["La", 0.1002, 0.6935, 0.6294], ["O", 0.9179, 0.8133, 0.9603], ["La", 0.7476, 0.488, 0.8753], ["O", 0.6702, 0.0873, 0.7696], ["O", 0.1166, 0.1737, 0.7939], ["N", 0.3352, 0.2812, 0.4655], ["O", 0.6014, 0.3538, 0.9044], ["La", 0.0283, 0.4626, 0.5057], ["La", 0.1737, 0.4515, 0.9022], ["N", 0.3368, 0.0724, 0.5438], ["N", 0.5243, 0.5449, 0.4612], ["La", 0.4685, 0.3766, 0.7368], ["La", 0.8616, 0.9282, 0.5922], ["O", 0.3086, 0.6915, 0.612], ["N", 0.8746, 0.3679, 0.9636], ["O", 0.0576, 0.5711, 0.5668], ["O", 0.9097, 0.9059, 0.8266], ["N", 0.1231, 0.0837, 0.452], ["O", 0.2933, 0.9875, 0.8028], ["O", 0.5115, 0.5538, 0.6974], ["O", 0.3561, 0.862, 0.9761], ["O", 0.9957, 0.1019, 0.6135], ["La", 0.2733, 0.9772, 0.4906], ["La", 0.3941, 0.2262, 0.6442], ["La", 0.4687, 0.9479, 0.9177], ["La", 0.7341, 0.5515, 0.4666], ["N", 0.458, 0.9123, 0.7163], ["La", 0.9004, 0.925, 0.8939], ["O", 0.2406, 0.2502, 0.5963], ["O", 0.4513, 0.4197, 0.6203], ["N", 0.7435, 0.1828, 0.4724], ["La", 0.1145, 0.1317, 0.9198], ["N", 0.3769, 0.6242, 0.7842], ["N", 0.8935, 0.7715, 0.5563], ["O", 0.1466, 0.2645, 0.8716]]}, "structure_after_r2scan": {"lattice_angstrom": [[11.782, 0.0, 0.0], [0.0, 11.782, 0.0], [0.0, 0.0, 35.225]], "sites_fractional": [["Ga", 0.0077, 0.9897, 0.4175], ["In", 0.2201, 0.2032, 0.4232], ["Ga", 0.9898, 0.4837, 0.4177], ["In", 0.2447, 0.7461, 0.4279], ["Ga", 0.4836, 0.9697, 0.421], ["In", 0.8034, 0.2661, 0.4267], ["Ga", 0.5079, 0.5058, 0.4093], ["In", 0.7917, 0.7967, 0.4198], ["As", 0.1168, 0.3619, 0.3783], ["As", 0.3862, 0.1187, 0.3781], ["As", 0.1186, 0.8589, 0.3774], ["As", 0.3747, 0.6287, 0.3762], ["As", 0.6236, 0.3602, 0.3788], ["As", 0.8935, 0.1265, 0.3766], ["As", 0.6205, 0.8733, 0.3774], ["As", 0.8864, 0.6305, 0.3788], ["Ga", 0.0011, 0.2486, 0.3341], ["In", 0.2491, 0.9955, 0.3362], ["Ga", 0.9991, 0.7471, 0.3344], ["In", 0.2451, 0.4939, 0.3353], ["Ga", 0.4976, 0.2463, 0.3352], ["In", 0.7506, 0.0049, 0.3358], ["Ga", 0.5017, 0.751, 0.3351], ["In", 0.7495, 0.5008, 0.3366], ["As", 0.1151, 0.125, 0.2927], ["As", 0.385, 0.375, 0.2927], ["As", 0.1151, 0.625, 0.2927], ["As", 0.385, 0.875, 0.2927], ["As", 0.6151, 0.125, 0.2927], ["As", 0.885, 0.375, 0.2927], ["As", 0.6151, 0.625, 0.2927], ["As", 0.885, 0.875, 0.2927], ["Ga", 0.0, 0.0, 0.2508], ["In", 0.25, 0.25, 0.2508], ["Ga", 0.0, 0.5, 0.2508], ["In", 0.25, 0.75, 0.2508], ["Ga", 0.5, 0.0, 0.2508], ["In", 0.75, 0.25, 0.2508], ["Ga", 0.5, 0.5, 0.2508], ["In", 0.75, 0.75, 0.2508], ["As", 0.1151, 0.375, 0.209], ["As", 0.385, 0.125, 0.209], ["As", 0.1151, 0.875, 0.209], ["As", 0.385, 0.625, 0.209], ["As", 0.6151, 0.375, 0.209], ["As", 0.885, 0.125, 0.209], ["As", 0.6151, 0.875, 0.209], ["As", 0.885, 0.625, 0.209], ["Ga", 0.0, 0.25, 0.1672], ["In", 0.25, 0.0, 0.1672], ["Ga", 0.0, 0.75, 0.1672], ["In", 0.25, 0.5, 0.1672], ["Ga", 0.5, 0.25, 0.1672], ["In", 0.75, 0.0, 0.1672], ["Ga", 0.5, 0.75, 0.1672], ["In", 0.75, 0.5, 0.1672], ["As", 0.1151, 0.125, 0.1254], ["As", 0.385, 0.375, 0.1254], ["As", 0.1151, 0.625, 0.1254], ["As", 0.385, 0.875, 0.1254], ["As", 0.6151, 0.125, 0.1254], ["As", 0.885, 0.375, 0.1254], ["As", 0.6151, 0.625, 0.1254], ["As", 0.885, 0.875, 0.1254], ["Ga", 0.9896, 0.0078, 0.0814], ["In", 0.2436, 0.253, 0.0841], ["Ga", 0.9981, 0.5062, 0.0835], ["In", 0.2451, 0.7528, 0.0816], ["Ga", 0.4981, 0.0004, 0.0851], ["In", 0.7566, 0.2466, 0.0827], ["Ga", 0.5012, 0.5032, 0.0843], ["In", 0.7463, 0.7521, 0.0825], ["As", 0.1161, 0.3867, 0.0409], ["As", 0.3874, 0.1312, 0.0451], ["As", 0.1194, 0.8934, 0.0371], ["As", 0.3822, 0.6198, 0.0416], ["As", 0.6232, 0.3834, 0.0437], ["As", 0.8882, 0.1324, 0.0345], ["As", 0.6038, 0.8754, 0.0395], ["As", 0.8763, 0.6205, 0.0381], ["Ga", 0.0073, 0.3215, 0.9864], ["In", 0.2872, 0.0024, 0.9965], ["Ga", 0.9734, 0.7782, 0.0067], ["In", 0.2831, 0.4648, 0.9983], ["Ga", 0.5109, 0.2543, 0.0048], ["In", 0.6912, 0.0559, 0.0078], ["Ga", 0.4649, 0.7632, 0.9995], ["In", 0.7683, 0.462, 0.9932], ["La", 0.7327, 0.7261, 0.9434], ["La", 0.5418, 0.443, 0.5609], ["O", 0.2667, 0.5542, 0.9477], ["O", 0.7796, 0.4047, 0.7157], ["O", 0.2084, 0.6398, 0.6915], ["La", 0.7965, 0.4935, 0.7763], ["La", 0.1697, 0.5763, 0.7528], ["La", 0.325, 0.4824, 0.656], ["O", 0.8193, 0.2533, 0.7847], ["La", 0.7715, 0.2107, 0.9287], ["La", 0.4879, 0.5302, 0.9289], ["N", 0.919, 0.479, 0.8317], ["La", 0.4824, 0.7381, 0.4871], ["La", 0.8172, 0.6084, 0.5786], ["N", 0.7797, 0.0381, 0.677], ["O", 0.1137, 0.4421, 0.6454], ["N", 0.3327, 0.2936, 0.6897], ["O", 0.5223, 0.2543, 0.5273], ["O", 0.1607, 0.9914, 0.7219], ["La", 0.523, 0.6887, 0.7418], ["N", 0.8072, 0.2563, 0.866], ["O", 0.4438, 0.6204, 0.5428], ["La", 0.4529, 0.4609, 0.8275], ["La", 0.3066, 0.2689, 0.5404], ["La", 0.6148, 0.9258, 0.6714], ["O", 0.0866, 0.5467, 0.4537], ["O", 0.5222, 0.8465, 0.5403], ["N", 0.3789, 0.1992, 0.7781], ["La", 0.6666, 0.2051, 0.8234], ["N", 0.5207, 0.024, 0.4698], ["La", 0.7668, 0.8786, 0.7725], ["La", 0.6393, 0.7391, 0.8451], ["N", 0.0755, 0.9558, 0.524], ["La", 0.98, 0.103, 0.4969], ["La", 0.879, 0.7238, 0.698], ["N", 0.8817, 0.4127, 0.4491], ["O", 0.671, 0.832, 0.6166], ["O", 0.0221, 0.8176, 0.6555], ["O", 0.6178, 0.5765, 0.6046], ["La", 0.9755, 0.6652, 0.8394], ["O", 0.3002, 0.0696, 0.9423], ["La", 0.5204, 0.0396, 0.5571], ["N", 0.5553, 0.578, 0.8696], ["O", 0.546, 0.0721, 0.6218], ["N", 0.899, 0.9153, 0.4511], ["N", 0.7461, 0.4812, 0.5291], ["La", 0.506, 0.7323, 0.5948], ["La", 0.7729, 0.1906, 0.7241], ["O", 0.8672, 0.3194, 0.6411], ["O", 0.6165, 0.2537, 0.6836], ["La", 0.0287, 0.3049, 0.604], ["O", 0.6707, 0.8805, 0.9046], ["La", 0.2035, 0.7587, 0.9243], ["O", 0.684, 0.7438, 0.4651], ["La", 0.4418, 0.2344, 0.9188], ["O", 0.1167, 0.3897, 0.7466], ["La", 0.2439, 0.6223, 0.548], ["O", 0.6305, 0.3933, 0.8103], ["O", 0.9571, 0.5821, 0.7349], ["La", 0.7102, 0.9734, 0.4876], ["O", 0.9858, 0.2017, 0.7082], ["O", 0.1323, 0.6301, 0.8816], ["O", 0.6933, 0.5344, 0.9452], ["O", 0.9175, 0.0772, 0.923], ["O", 0.0942, 0.9113, 0.9014], ["La", 0.1836, 0.209, 0.7361], ["O", 0.8845, 0.5887, 0.6473], ["O", 0.2811, 0.9922, 0.6393], ["O", 0.5348, 0.7186, 0.9559], ["O", 0.5091, 0.8229, 0.7978], ["La", 0.2852, 0.1345, 0.8307], ["O", 0.133, 0.7364, 0.7961], ["N", 0.2475, 0.7323, 0.4885], ["O", 0.3805, 0.8616, 0.4376], ["La", 0.9734, 0.4074, 0.6959], ["O", 0.3575, 0.803, 0.8889], ["La", 0.9833, 0.0154, 0.6798], ["O", 0.9297, 0.8908, 0.7374], ["La", 0.2781, 0.4678, 0.4608], ["O", 0.4639, 0.0904, 0.8749], ["La", 0.2598, 0.8548, 0.6848], ["O", 0.3561, 0.3995, 0.8858], ["La", 0.3207, 0.7595, 0.8228], ["La", 0.6792, 0.4406, 0.6576], ["La", 0.7529, 0.2643, 0.5334], ["La", 0.4551, 0.9906, 0.7655], ["O", 0.1233, 0.2984, 0.9525], ["La", 0.1613, 0.0171, 0.5871], ["La", 0.0824, 0.935, 0.7818], ["O", 0.4149, 0.3557, 0.9771], ["La", 0.0051, 0.7905, 0.5002], ["La", 0.7378, 0.1652, 0.6258], ["N", 0.7281, 0.678, 0.7908], ["O", 0.8174, 0.6868, 0.8842], ["La", 0.9703, 0.2783, 0.8262], ["O", 0.6954, 0.7863, 0.7139], ["N", 0.2124, 0.4457, 0.5206], ["N", 0.5893, 0.1524, 0.9705], ["N", 0.7362, 0.0592, 0.55], ["La", 0.5189, 0.2216, 0.4621], ["O", 0.9686, 0.2724, 0.5368], ["O", 0.6573, 0.3294, 0.5992], ["La", 0.0816, 0.6378, 0.6329], ["O", 0.9174, 0.8036, 0.9607], ["La", 0.7435, 0.462, 0.8767], ["O", 0.6542, 0.0583, 0.7695], ["O", 0.1108, 0.1318, 0.7965], ["N", 0.317, 0.2716, 0.4683], ["O", 0.6001, 0.3349, 0.9051], ["La", 0.0091, 0.4526, 0.51], ["La", 0.1698, 0.4347, 0.9016], ["N", 0.3183, 0.0642, 0.5437], ["N", 0.51, 0.5202, 0.4608], ["La", 0.4804, 0.324, 0.7284], ["La", 0.8368, 0.9208, 0.5872], ["O", 0.294, 0.6645, 0.6122], ["N", 0.8744, 0.3557, 0.9628], ["O", 0.0273, 0.5652, 0.5671], ["O", 0.9056, 0.8849, 0.8257], ["N", 0.1136, 0.078, 0.4473], ["O", 0.2864, 0.9488, 0.8038], ["O", 0.5067, 0.5043, 0.693], ["O", 0.3576, 0.8533, 0.9751], ["O", 0.9726, 0.0765, 0.6128], ["La", 0.2673, 0.9762, 0.4884], ["La", 0.3759, 0.1829, 0.637], ["La", 0.4766, 0.9304, 0.9165], ["La", 0.7212, 0.5409, 0.4692], ["N", 0.443, 0.8606, 0.7129], ["La", 0.8997, 0.9086, 0.8928], ["O", 0.1958, 0.2076, 0.5971], ["O", 0.3902, 0.3697, 0.6021], ["N", 0.7357, 0.1784, 0.4732], ["La", 0.1107, 0.1162, 0.9205], ["N", 0.3714, 0.5947, 0.7839], ["N", 0.8689, 0.7754, 0.5458], ["O", 0.1433, 0.2454, 0.8721]]}, "definitions": "The barrier for holes is the channel's valence edge less the insulator's, and that for electrons is the insulator's conduction edge less the channel's. By our own rule, the glass's valence edge passes over one filled level for every 20 anions, which in oxides usually puts it 0.2 to 0.7 eV under the highest, and with nitrogen can put it further. Its conduction edge passes over up to as many empty levels that are spread over fewer than ten atoms.", "run_times": ["r²SCAN and HSE06 on the channel's crystal in our DFT code (8 atoms): 279 s on 16 vCPUs (AMD EPYC).", "melt, quench and vibrations of the glass with PET-MAD, 6 runs (92 atoms): 809 to 1,671 s each on 4 vCPUs (AMD EPYC, Intel Xeon).", "r²SCAN relaxation of the glass in our DFT code, 6 runs (92 atoms): 412 to 1,314 s each on 16 vCPUs (AMD EPYC).", "levels of the glass in our DFT code, once with HSE06 and twice with dielectric-dependent PBE0, 6 runs (92 atoms): 327 to 481 s each on 16 vCPUs (AMD EPYC).", "melt and quench of the insulator on the channel with PET-MAD, 10 runs (225 atoms): 472 to 1,448 s each on 16 vCPUs (AMD EPYC, Intel Xeon).", "r²SCAN relaxation of the stack in our DFT code, 10 runs (225 atoms): 410 to 876 s each on 16 vCPUs (AMD EPYC, Intel Xeon)."]}